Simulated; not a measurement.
{"formula": "Ni2Pd3Pt", "space_group": "C2/m", "property": "band gap", "method": {"name": "HSE06, without phonons or spin–orbit coupling", "program": "dft", "known_error": "In our tests HSE06 closed several narrow gaps, of up to 0.3 eV, and an optical one of 0.75 eV. A zero can also be false where the real crystal has a lower symmetry."}, "notes": ["The remaining notes are on the crystal's structure and ground state.", "r²SCAN can give a metal moments that are too large, or that the real one lacks, and can choose the wrong order."], "values": {"band_gap_eV": 0.0}, "structure": {"cell": {"a": 11.472, "b": 3.824, "c": 8.417, "beta": 116.41}, "sites": [["Ni", "4i", 0.0417, 0, 0.3831], ["Ni", "4i", 0.2854, 0, 0.6208], ["Pd", "4i", 0.126, 0, 0.138], ["Pd", "4i", 0.2069, 0, 0.8678], ["Pd", "4i", 0.4639, 0, 0.1391], ["Pt", "4i", 0.3735, 0, 0.3928]], "relaxed_in": "r²SCAN", "starting_structure": "a calculated one from the Alexandria database"}, "ground_state": {"method": "r²SCAN", "program": "dft", "energy_above_hull_meV_per_atom": 19, "band_gap_eV": 0.0, "band_gap_with_spin_orbit_eV": 0.0, "magnetic_order": "ferromagnetic"}, "notes_on_the_results": {"notes": ["Neither spin has a gap at the Fermi level in HSE06."]}, "run_times": {"this_property": ["HSE06 single point with band energies (12 atoms, 108 k-points, bands at 11 k-points, spin-polarised): 2.3 min on 16 vCPUs (AMD EPYC).", "HSE06 single point (12 atoms, 108 k-points, spin-polarised): 83 s on 16 vCPUs (AMD EPYC).", "Together these used 59 vCPU-minutes."]}}